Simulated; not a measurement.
{"formula": "Y3Mg2Au3", "space_group": "P6_3/mcm", "property": "Bader charges", "method": {"name": "r²SCAN, with Bader's analysis of the density", "program": "our DFT code", "known_error": "In our tests on over 100 crystals, our DFT code's and VASP's mean charges of an element differed by 0.01 e in the median, and by about 0.3 e at most, in perchlorates, where our DFT code's match a calculation with all the electrons."}, "notes": ["A Bader charge is not an oxidation state: in a salt it's usually smaller, and in an alloy it also counts how the atoms share the space.", "Our own script averages the atoms' charges, and gives any maximum of the density on a bond between two like atoms of a non-metal or metalloid to those atoms.", "Electrons between the atoms, as in an electride, count as an atom's unless the density has a maximum there.", "The values leave out spin–orbit coupling."], "values": {"mean_charges_e": {"Y": 1.61, "Mg": 1.47, "Au": -2.59}, "mean_basin_volumes_Å3": {"Y": 18.0, "Mg": 7.1, "Au": 39.0}}, "structure": {"cell": {"a": 8.6, "c": 5.789}, "sites": [["Y", "6g", 0.2727, 0, 0.25], ["Mg", "4d", "1/3", "2/3", 0], ["Au", "6g", 0.6132, 0, 0.25]], "relaxed_in": "r²SCAN", "starting_structure": "a calculated one from the Alexandria database"}, "ground_state": {"method": "r²SCAN", "program": "our DFT code", "energy_above_hull_meV_per_atom": 27, "magnetic_order": "none"}, "run_times": {"this_property": ["Our DFT code, r²SCAN single point with Bader charges (16 atoms, 324 k-points): 33 s on 4 vCPUs (Intel Xeon)."]}}